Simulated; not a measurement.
{"subject": "A step of wet etching: the Si–H bond of Si(SiH₃)₃–H, attacked in water by HF, with no further water molecules", "context": "The cluster is a free molecule that stands for one site of silicon, with no lattice to hold it. The etchant is met in dilute HF. Clusters and etchants are crossed systematically, so this needn't be a workable etch, and one step's rate isn't a film's etch rate.", "cluster_smiles": "[SiH3][Si:1]([SiH3])([SiH3])[H:2]", "etchant_smiles": "[FH:3]", "numbered_atoms": "1 is the centre, 2 leaves it, and 3 or an atom like it attacks. Protons on N, O, S and halogens are free to move, so the names are of the starting forms.", "total_charge": 0, "method": {"search": "A learned potential (OrbMol-v2), with a correction for the solvent that we fitted to DFT, searched at random for the complexes, intermediates and saddles, with protons passing directly or by way of the other molecules. It kept only paths on which the named etchant breaks the named bond, though a water may bind the centre too, and which leave the cluster's other bonds whole. So an attack by another of the molecules, on another bond or on a capping group may be faster. Most of that search ran on a quicker network that we taught to copy the potential, which then refined the lowest. All structures are closed shells, so no path by way of radicals, or of the solid's own electrons and holes, was searched.", "structures_and_vibrations": "B3LYP-D4 in PySCF, in a C-PCM continuum of water with SMD's radii (but at least 2 Å for metals), then converged the lowest candidates, followed each saddle downhill to both its ends by relaxations in short steps, and gave the vibrations, by differences of its forces. Its basis is def2-SVP on H to F, and def2-TZVP on heavier atoms without the main groups' f functions, with diffuse functions on N, chalcogens and halogens. Every structure, vibration and energy here is from DFT or beyond. ", "energies": "Final energies are single points by PySCF, in the def2-TZVPD basis with density fitting, in SMD's continuum of water at 25 °C, with SMD18's radii for Br and I and at least 2 Å for each metal. Elements past Kr have def2's scalar-relativistic core potentials, and there is no other relativity, no spin–orbit coupling and no counterpoise correction. The second continuum is C-PCM, with 1.2 times the van der Waals radii (1.32 Å for H, and at least 2.4 Å for metals) and no surface tensions. The values in a vacuum are on the same structures. There most ions with two or more negative charges don't bind their last electrons, which only the basis holds in. CCSD(T) is a composite estimate of its basis limit in a vacuum, with ωB97M-V's solvation energy added: Hartree–Fock in quadruple zeta, MP2's correlation extrapolated from triple and quadruple zeta (both by PySCF), and Psi4's DLPNO-CCSD(T) less its local MP2 in triple zeta, with its normal cut-offs, but for a tight one on pairs and looser ones on triples. The bases are jun-cc-pV(n+d)Z for H, B to F and Al to Cl, cc-pwCVnZ for the d block, and aug-cc-pwCVnZ less its highest diffuse shell for the heavier p block, with core potentials from Cu on. The d block's outer cores and the heavier p block's d shells are correlated, and other cores are frozen. On 14 small reactions of ours, the local approximation was 0.014 eV (0.6% of their mean size) from canonical CCSD(T) on average, and at most 0.04 eV (3%), and bound every complex a little too weakly.", "charges_and_bond_orders": "Charges, Wiberg's bond orders (both in intrinsic atomic orbitals) and frontier levels are ωB97M-V's in SMD. Atoms are numbered by their lines in that point's own structure, and angles are in degrees.", "free_energies": "A free energy adds to each method's energy the zero-point and thermal terms of a rigid rotor and harmonic oscillator, with Grimme's free-rotor entropy for soft modes, at 1 mol/L. Each state is the lowest arrangement that was found for it, with no symmetry number or entropy of conformers, so values are for one bond. Changes of conformer and of hydrogen bonds, the moves of protons away from an intermediate's centre or within the reactants' and products' complexes, and a metal's uptake of water are all taken to be fast.", "barriers_and_rates": "The barrier is the largest rise in free energy along the path, from the separate reactants, their complex, or any intermediate that is reached before that rise's top. B3LYP-D4, with estimated thermal terms, judges which minima off the path are so reached. But where such a minimum seemed deep enough to raise the barrier, and its way in lay within about 30 kJ/mol of that top, ωB97M-V at 25 °C settles it for all methods. Every method's barrier is along the path that is lowest by ωB97M-V, which needn't be its own lowest. Rates are Eyring's, with no tunnelling or recrossing. The continuum is that of pure water at 25 °C at every temperature, which is a rough stand-in for a hot or concentrated bath, and its own entropy is counted in the energy. Bringing molecules together costs a gas's entropy here, so a barrier from the separate reactants probably grows too fast with temperature, by roughly 15 kJ/mol in 100 K, and these rates give no reliable activation energy."}, "known_errors": "These calculations missed their check against measurements, in every method. On 31 measured rates of molecules in water, ωB97M-V's barriers are 13 kJ/mol (17%) off on average, which is over a hundredfold in rate. It orders 49 of 53 clearly different pairs of molecules' rates rightly, but its differences are about as far off as the measured ones are large. Against 19 etch rates of Si, Ge and their compounds, each taken as one site's barrier, it's 27 kJ/mol (30%) off, and orders only 16 of 21 clear pairs rightly, so it doesn't predict selectivities. Its 22 activation energies are 30 kJ/mol (51%) too low on average. No molecule tested an oxidation, fluoride's attack on Si, or any bond of Si or Ge but Si–O, and nothing tested HfO₂, ZrO₂, a low-k film or any III–V compound but AlN. For Si–Si and Si–H bonds, ωB97M-V's barriers are 4 kJ/mol (5%) off on average against five etch rates of silicon, in baths with no oxidant. In our own tests, three new searches in place of the one, with an earlier and less thorough way of following them up, moved 102 barriers by 4 kJ/mol (6%) on average, 13 of them by over 10, and by at most 26. Converging and vibrating the structures again in a triple-zeta basis on every atom moved 21 smaller cases' barriers by 1.2 kJ/mol (1.4%) on average, and by at most 4. The forces leave out the grid's response. Adding it, on a finer grid, moved 34 structures' free energies by 0.3 kJ/mol on average (0.4% of a typical barrier), and by at most 3.", "separate_reactants": {"about": "The zero of every level is the cluster alone at 1 mol/L, and the etchant together with its waters at 1 mol/L, each in the continuum.", "cluster": {"centre": "Si2", "centre's_charge": -0.0, "centre's_neighbours": [{"atoms": "Si2–H8", "group": "H, which leaves", "length_ang": 1.491, "bond_order": 0.96, "charge": -0.09}, {"atoms": "Si2–Si1", "group": "SiH₃", "length_ang": 2.346, "bond_order": 1.0, "charge": 0.41, "angle_from_the_leaving_atom": 109}, {"atoms": "Si2–Si3", "group": "SiH₃", "length_ang": 2.346, "bond_order": 1.0, "charge": 0.41, "angle_from_the_leaving_atom": 109}, {"atoms": "Si2–Si4", "group": "SiH₃", "length_ang": 2.346, "bond_order": 1.0, "charge": 0.41, "angle_from_the_leaving_atom": 109}], "highest_filled_eV": -9.767, "lowest_empty_eV": 1.078}, "etchant_with_its_waters": {"molecules": "HF", "highest_filled_eV": -14.328}}, "mechanism": "direct: no adduct of the new group was found to lie on the path", "lowest_path_found": [{"point": "the reactants' complex", "molecules": "Si₄H₁₀ + HF", "free_energy_at_25_C_kJ_per_mol": {"ωB97M-V": 16.3, "PBE0-D3(BJ)": 14.9, "r²SCAN-D4": 16.2, "LC-ωPBE-D3(BJ)": 16.0, "CCSD(T)": 17.2, "ωB97M-V in C-PCM": 21.8}, "energy_without_thermal_terms_by_ωB97M-V_kJ_per_mol": -8.3, "centre": "Si2", "centre's_charge": 0.0, "centre's_neighbours": [{"atoms": "Si2–H5", "group": "H, which leaves", "length_ang": 1.49, "bond_order": 0.96, "charge": -0.09}, {"atoms": "Si2–Si1", "group": "SiH₃", "length_ang": 2.346, "bond_order": 1.0, "charge": 0.41, "angle_from_the_leaving_atom": 110}, {"atoms": "Si2–Si3", "group": "SiH₃", "length_ang": 2.346, "bond_order": 1.0, "charge": 0.41, "angle_from_the_leaving_atom": 110}, {"atoms": "Si2–Si4", "group": "SiH₃", "length_ang": 2.346, "bond_order": 1.0, "charge": 0.41, "angle_from_the_leaving_atom": 110}], "imaginary_modes_counted_as_real_per_cm": ["82i"]}, {"point": "saddle 1", "what": "Between the two ends of its descents, Si2–F6 forms, Si2–H5 breaks and H16 moves from F6 to H5.", "unstable_mode_per_cm": "745i", "that_mode_mostly_changes": ["F6–H16"], "free_energy_at_25_C_kJ_per_mol": {"ωB97M-V": 175.8, "PBE0-D3(BJ)": 174.8, "r²SCAN-D4": 162.8, "LC-ωPBE-D3(BJ)": 179.1, "CCSD(T)": 190.5, "ωB97M-V in C-PCM": 179.3}, "energy_without_thermal_terms_by_ωB97M-V_kJ_per_mol": 147.0, "centre": "Si2", "centre's_charge": 0.31, "centre's_neighbours": [{"atoms": "Si2–H5", "group": "H₂, which leaves", "length_ang": 1.73, "bond_order": 0.35, "charge": -0.03}, {"atoms": "Si2–Si1", "group": "SiH₃", "length_ang": 2.342, "bond_order": 0.97, "charge": 0.45, "angle_from_the_leaving_atom": 114}, {"atoms": "Si2–Si3", "group": "SiH₃", "length_ang": 2.371, "bond_order": 0.94, "charge": 0.37, "angle_from_the_leaving_atom": 84}, {"atoms": "Si2–Si4", "group": "SiH₃", "length_ang": 2.342, "bond_order": 0.97, "charge": 0.45, "angle_from_the_leaving_atom": 114}, {"atoms": "Si2–F6", "group": "F", "length_ang": 2.169, "bond_order": 0.16, "charge": -0.69, "hydrogen_bonds_accepted": 1, "angle_from_the_leaving_atom": 69}], "other_changing_bonds": [{"atoms": "H5–H16", "length_ang": 0.872, "bond_order": 0.52}, {"atoms": "F6–H16", "length_ang": 1.417, "bond_order": 0.17}]}, {"point": "the products' complex", "molecules": "Si₄H₉F + H₂", "free_energy_at_25_C_kJ_per_mol": {"ωB97M-V": -55.2, "PBE0-D3(BJ)": -46.5, "r²SCAN-D4": -59.2, "LC-ωPBE-D3(BJ)": -49.7, "CCSD(T)": -51.6, "ωB97M-V in C-PCM": -57.3}, "energy_without_thermal_terms_by_ωB97M-V_kJ_per_mol": -65.2, "centre": "Si2", "centre's_charge": 0.55, "centre's_neighbours": [{"atoms": "Si2–H5", "group": "H₂, which leaves", "length_ang": 3.623, "bond_order": 0, "charge": -0.0}, {"atoms": "Si2–Si1", "group": "SiH₃", "length_ang": 2.354, "bond_order": 0.97, "charge": 0.38}, {"atoms": "Si2–Si3", "group": "SiH₃", "length_ang": 2.353, "bond_order": 0.97, "charge": 0.38}, {"atoms": "Si2–Si4", "group": "SiH₃", "length_ang": 2.353, "bond_order": 0.97, "charge": 0.38}, {"atoms": "Si2–F6", "group": "F", "length_ang": 1.654, "bond_order": 0.59, "charge": -0.59, "hydrogen_bonds_accepted": 0}]}], "barrier": {"at_25_C_kJ_per_mol": {"ωB97M-V": 175.8, "PBE0-D3(BJ)": 174.8, "r²SCAN-D4": 162.8, "LC-ωPBE-D3(BJ)": 179.1, "CCSD(T)": 190.5, "ωB97M-V in C-PCM": 179.3}, "range_over_the_methods_kJ_per_mol": 27.7, "that_range_as_percent_of_ωB97M-V's_barrier": 16, "by_ωB97M-V_it_runs": "from the separate reactants to saddle 1", "its_parts_by_ωB97M-V_kJ_per_mol": {"energy_in_a_vacuum": 151.2, "the_continuum": -4.2, "zero_point_energy": -1.0, "thermal_enthalpy": -1.5, "minus_T_times_entropy": 31.3}, "the_same_rise_by_the_structures'_B3LYP-D4_kJ_per_mol": 175.1}, "rates": [{"celsius": 25, "barrier_by_ωB97M-V_kJ_per_mol": 175.8, "log10_of_the_rate_per_second_with_1_mol_per_L_of_etchant": {"ωB97M-V": -18.0, "PBE0-D3(BJ)": -17.8, "r²SCAN-D4": -15.7, "LC-ωPBE-D3(BJ)": -18.6, "CCSD(T)": -20.6, "ωB97M-V in C-PCM": -18.6}, "log10_of_the_dilute_rate_constant_from_the_separate_reactants_by_ωB97M-V_L_per_mol_s": -18.0}, {"celsius": 80, "barrier_by_ωB97M-V_kJ_per_mol": 181.6, "log10_of_the_rate_per_second_with_1_mol_per_L_of_etchant": {"ωB97M-V": -14.0, "PBE0-D3(BJ)": -13.8, "r²SCAN-D4": -12.1, "LC-ωPBE-D3(BJ)": -14.5, "CCSD(T)": -16.2, "ωB97M-V in C-PCM": -14.5}}], "net_reaction": {"about": "That bond's reaction with the neutral reagent, between separate molecules in the continuum with no explicit water, each at 1 mol/L but for water, which is pure. Against eight measured equilibria, ωB97M-V's net reactions are 28 kJ/mol (109%) too favourable for the four in which HF replaces a borate's OH, and 6 (47%) off on average for the rest. Against the NBS tables (Wagman et al., J. Phys. Chem. Ref. Data 11, Suppl. 2, 1982), ωB97M-V in SMD hydrates a lone HF 14 kJ/mol (43%) too weakly, and a water 4 kJ/mol (16%) too strongly, which by itself makes the side with HF too high.", "smiles": "F + [SiH3][SiH]([SiH3])[SiH3] >> F[Si]([SiH3])([SiH3])[SiH3] + [H][H]", "free_energy_at_25_C_kJ_per_mol": {"ωB97M-V": -65.8, "PBE0-D3(BJ)": -56.1, "r²SCAN-D4": -70.6, "LC-ωPBE-D3(BJ)": -60.0, "CCSD(T)": -62.2, "ωB97M-V in C-PCM": -70.2}, "energy_without_thermal_terms_by_ωB97M-V_kJ_per_mol": -60.6}, "starts_in_the_search": 19585, "series": ["Si–H, with H or SiH₃ on the centre, in which what changes is the number of SiH₃ groups on the centre", "Si–H, with OH or SiH₃ on the centre, in which what changes is the number of SiH₃ groups on the centre", "Si–H, with F or SiH₃ on the centre, in which what changes is the number of SiH₃ groups on the centre", "Si–H, with SiH₃ or GeH₃ on the centre, in which what changes is the number of GeH₃ groups on the centre", "M–H with three M′H₃ groups, in which what changes is the elements M and M′", "Si–H, with SiH₃ or OSiH₃ on the centre, in which what changes is the number of OSiH₃ groups on the centre", "Si(SiH₃)₃–H with each etchant"], "structures_ang": {"the separate cluster": ["Si -0.854 -2.035 -0.219", "Si -0.554 0.232 0.304", "Si -0.176 1.452 -1.663", "Si 1.281 0.477 1.745", "H 0.366 -2.557 -0.890", "H -1.093 -2.835 1.012", "H -2.010 -2.222 -1.136", "H -1.780 0.748 0.977", "H 1.048 0.942 -2.337", "H 0.017 2.896 -1.365", "H -1.322 1.314 -2.602", "H 1.491 1.907 2.096", "H 1.077 -0.292 3.001", "H 2.510 -0.028 1.078"], "the reactants' complex": ["Si -1.113 -0.879 1.709", "Si 0.303 -1.088 -0.150", "Si -0.825 -0.306 -2.052", "Si 2.209 0.232 0.205", "H 0.697 -2.513 -0.340", "F -0.897 3.329 0.428", "H -1.475 0.557 1.861", "H -0.442 -1.331 2.956", "H -2.364 -1.663 1.531", "H 0.043 -0.372 -3.258", "H -1.215 1.113 -1.829", "H -2.057 -1.097 -2.311", "H 3.124 0.183 -0.966", "H 2.957 -0.218 1.409", "H 1.785 1.643 0.414", "H -0.730 2.409 0.393"], "saddle 1": ["Si 0.328 1.898 -1.268", "Si 0.257 -0.052 0.027", "Si -1.059 -1.653 -1.124", "Si -0.431 -0.018 2.265", "H 1.544 -1.161 -0.299", "F 2.140 0.672 0.826", "H -0.942 2.033 -2.026", "H 0.522 3.086 -0.401", "H 1.457 1.782 -2.225", "H -2.460 -1.151 -1.141", "H -1.034 -2.975 -0.444", "H -0.601 -1.832 -2.528", "H -1.880 -0.337 2.341", "H 0.336 -1.053 3.004", "H -0.180 1.316 2.861", "H 2.001 -0.555 0.131"], "the products' complex": ["Si -0.484 1.075 -2.386", "Si 0.076 0.426 -0.194", "Si 1.604 -1.364 -0.221", "Si -1.857 -0.107 1.038", "H 1.297 -0.038 3.185", "F 0.809 1.718 0.534", "H -1.418 2.231 -2.369", "H -1.146 -0.077 -3.053", "H 0.735 1.447 -3.152", "H 0.979 -2.480 -0.979", "H 2.864 -0.961 -0.898", "H 1.917 -1.825 1.156", "H -2.765 1.068 1.116", "H -2.553 -1.214 0.331", "H -1.512 -0.548 2.413", "H 1.454 0.647 3.479"]}, "run_times": ["search by a learned potential (OrbMol-v2) plus a model of solvation, 3 runs (14 to 16 atoms): 19 to 884 s each on 16 vCPUs (AMD EPYC).", "convergence of saddles, with the descents to their ends, by B3LYP-D4 in C-PCM water, in PySCF (16 atoms): 388 s on 4 vCPUs (AMD EPYC).", "relaxation of the lowest candidates by B3LYP-D4 in C-PCM water, in PySCF, 7 runs (2 to 16 atoms): 12 to 306 s each on 4 vCPUs (AMD EPYC, Intel Xeon).", "vibrations by B3LYP-D4 in C-PCM water, in PySCF, 5 runs (14 to 16 atoms): 98 to 157 s each on 16 vCPUs (AMD EPYC, Intel Xeon).", "search by a learned potential (OrbMol-v2) plus a model of solvation, 2 runs (2 atoms): 11 to 13 s each on 4 vCPUs (AMD EPYC).", "vibrations by B3LYP-D4 in C-PCM water, in PySCF, 2 runs (2 atoms): 4 to 7 s each on 4 vCPUs (AMD EPYC).", "def2-TZVPD single points in PySCF, in four functionals in SMD water, and in ωB97M-V also in C-PCM and a vacuum, 7 runs (2 to 16 atoms): 5 to 213 s each on 4 vCPUs (AMD EPYC, Intel Xeon)."]}